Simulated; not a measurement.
{"formula": "MgHg2S3", "space_group": "Cmc2_1", "property": "surface energy and band edges", "of": {"face": "(0 1 0)", "termination": "S, with MgHg2S2 at 0.13 Å beneath it as cut"}, "method": {"name": "r²SCAN+rVV10 on a slab, with HSE06 for the band edges that are marked so", "program": "dft", "known_error": "In our tests on ten faces, ionisation energies were on average 0.4 eV off in HSE06 and 0.8 in r²SCAN, and up to 1.1 and 1.7 too low (MgO), and seven faces' affinities 0.3 and 0.4 eV off on average, and up to 0.9 and 1.2; the surface energy is untested."}, "notes": ["The band edges are the crystal's own, and leave out the face's states in the gap.", "The cut breaks 4.8 Hg–S (2.56 Å) and 2.4 Mg–S (2.44 Å) bonds per nm², for the two new faces together.", "The slab is bare and stoichiometric. A learned potential (PET-OMat) chose its cut and starting positions, from which r²SCAN+rVV10 relaxed it, with its middle held. A reconstruction may have been missed.", "The values leave out spin–orbit coupling.", "The remaining notes are on the crystal's structure and ground state.", "Without spin–orbit coupling, a narrow gap in r²SCAN+rVV10 of a compound of Sb, Te, Hg or Tl can be too wide as well as too narrow."], "caution": "Some of these results are doubtful; see the notes after them.", "structure": {"cell": {"a": 12.297, "b": 7.113, "c": 6.719}, "sites": [["Mg", "4a", 0, 0.1656, 0], ["Hg", "8b", 0.1652, 0.3282, 0.4989], ["S", "4a", 0, 0.1514, 0.3625], ["S", "8b", 0.1608, 0.3306, 0.8799]], "relaxed_in": "r²SCAN+rVV10", "starting_structure": "a calculated one from the Alexandria database", "slab": {"atoms": 60, "thickness_A": 17.8, "surface_cell": {"a": 6.72, "b": 12.3, "gamma": 90.0}}}, "values": {"surface_energy_J_per_m2": 0.45, "ionisation_energy_eV": 6.24, "electron_affinity_eV": 5.1, "ionisation_energy_hse06_eV": 6.6, "electron_affinity_hse06_eV": 4.85, "gap_at_face_eV": 1.01, "filled_surface_states_above_valence_top_eV": 0.12, "tensile_surface_stress_averaged_over_directions_N_per_m": 0.0, "outer_atoms_move_out_from_slab_middle_A": {"S": 0.15}}, "ground_state": {"method": "r²SCAN+rVV10", "program": "dft", "energy_above_hull_meV_per_atom": 53, "magnetic_order": "none"}, "notes_on_the_results": {"notes": ["The surface stress isn't converged with thickness: a thinner slab gives 0.3 N/m."]}, "run_times": {"this_property": ["The learned potential PET-OMat, first guess at the structure, which DFT may not use (12 atoms): 8 s on 4 vCPUs (AMD EPYC).", "The learned potential PET-OMat, screening and relaxations of candidate slabs, 3 runs (at most 128 atoms): from 47 s (1 face) to 5.4 min (12 faces) on 16 vCPUs, summing to 7.0 min.", "r²SCAN+rVV10 relaxation in a fixed cell, 6 runs (cell with vacuum): from 13 s (24 atoms, 9 k-points, 5 steps) to 61 s (60 atoms, 6 k-points, 7 steps) on 16 vCPUs (AMD EPYC), summing to 3.1 min.", "r²SCAN+rVV10 single point, 7 runs: from 14 s (12 atoms, 36 k-points) to 32 s (24 atoms, 9 k-points, cell with vacuum) on 4 vCPUs (AMD EPYC), summing to 2.5 min.", "r²SCAN+rVV10 single point, 6 runs (cell with vacuum): from 13 s (24 atoms, 9 k-points) to 29 s (60 atoms, 6 k-points) on 16 vCPUs (AMD EPYC), summing to 1.9 min.", "r²SCAN+rVV10 single point with band energies, 3 runs (cell with vacuum): from 35 s (36 atoms, 9 k-points, bands at 16 k-points) to 60 s (60 atoms, 6 k-points, bands at 14 k-points) on 16 vCPUs (AMD EPYC), summing to 2.6 min.", "r²SCAN+rVV10 single point with band energies, 2 runs (12 atoms, bands at 1 k-point): 11 s (3×3×3 k-mesh) and 16 s (64 k-points) on 4 vCPUs (AMD EPYC).", "HSE06 single point (12 atoms, 64 k-points): 25 s on 16 vCPUs (AMD EPYC).", "HSE06 single point, 3 runs (cell with vacuum): from 28 s to 36 s (both of those: 24 atoms, 4 k-points) on 16 vCPUs (AMD EPYC), summing to 92 s.", "Together these used 4.6 vCPU-hours.", "These runs were for 3 cuts of its faces together."]}}